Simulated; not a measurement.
{"material": "amorphous SiO₂/largely crystalline HfO₂ with an oxide layer of Pr, at 3.6×10¹⁴ cations/cm²", "family": "thinner and thicker dipole layers between amorphous silica and largely crystalline hafnia", "design": {"dopant": "Pr", "codopant": null, "share": 50, "cations": 4}, "added_cations_1e14_per_cm2": {"Pr": 3.63}, "method": "Learned potentials made this structure. NEP89 quenched the two films, and PET-MAD relaxed them, and then, with every mass set to 25 u, melted the middle of the stack at 5000 K, held it at 3200 K for 4.5 ps, cooled it to 1400 K in 9 ps and then to 100 K, and relaxed it. r²SCAN in our DFT code at 500 eV (PAW, Γ point, dipole correction) then relaxed it for up to 12 steps, towards 0.12 eV/Å. Atoms tagged 0 stayed where the potentials put them, and those tagged 2 moved as one body. The undoped stacks' and crystalline oxides' values were calculated beforehand in our DFT code, with the same PAW files. A threshold shift is the vacuum step of a blank, which is the same stack with a layer of HfO₂, less this stack's. The learned potential is poor for open 4f shells, so it melted La in place of Pr, and only the DFT relaxation tells the two apart. There Pr is trivalent, with its 4f electrons held in the core, so their levels are left out of the gap. The blank's layer has as many cations as this one. What HSE06 adds to the blank is taken from a blank with eight. No cell was tested for whether bonds still join the silica to the hafnia.", "check_against_measurements": "At this dose the method failed its check. With La, Al and Y, mean shifts from the blank were 0.165 V off, where predicting no shift gives 0.166, though the three came out in the measured order. From the stack with no layer, which wasn't the check's zero, they were 0.05 V off. The measured values were interpolated or scaled from other doses, and the other elements and quantities are unchecked at this one. No measured shift was compared for Pr.", "limits": "There is no silicon channel, gate metal or fixed charge, and the layer was put at the interface by hand. The potentials have no explicit long-range electrostatics. PET-MAD's energies favour large dipoles more than r²SCAN's do, so it probably exaggerates differences between layers. The slab's free faces can set its gap. The melt's height is fixed by an assumed volume for each oxide, which the added thickness mostly repeats.", "note": "This is one small glass. Its step scatters from glass to glass by 0.6 to 1.2 V, depending on the layer, so only the mean of many is a prediction. A state's shares are as our DFT code divides it among the atoms, and another division would give other shares.", "caution": "Some of these results are doubtful; see the notes after them.", "zero_of_the_shifts": "The blank only adds HfO₂ to HfO₂, which should shift nothing, yet its vacuum step lies 0.21 ± 0.05 V from that of the stack with no layer, for an unknown cause. So the zero of these shifts is unsure by about that much, and those from the blank were mostly more negative than the measured ones.", "threshold_shift_of_all_cells_V": {"mean": -0.309, "standard_error": 0.072, "cells": 127, "mean_from_the_stack_with_no_layer": -0.095}, "r2SCAN": {"vacuum_step_hafnia_less_silica_eV": -1.263, "slab_gap_eV": 4.355, "highest_filled_state_shares": {"Si": 0.01, "O": 0.95, "Hf": 0.02, "Pr": 0.02}, "lowest_empty_state_shares": {"Si": 0.0, "O": 0.41, "Hf": 0.58, "Pr": 0.01}, "threshold_shift_V": 0.111, "largest_force_left_eV_per_angstrom": 0.328, "dopants": {"Pr": {"effective_coordination_number": 4.71, "oxygen_bond_angstrom": 2.375, "share_of_its_oxygens_on_Si": 0.67, "share_of_its_oxygens_on_Hf": 0.56}}, "Si_O_Si_bridges": 41, "oxygens_on_one_Si": 14, "O_O_bonds": 0}, "structure_from_the_learned_potentials": {"cell_angstrom": [10.5, 10.5, 28.0], "elements": "Si O O O O Si O Si O O O O O O O O Si O O O O Si Si O Si Si Si Si O O O O O O O O O Si O O O Si Si O O O Si O Si Si Si Si O O Si O O O O O O O Si Si O O Si Si O Si O O Hf O O O Hf O O Hf O Hf Hf Hf O O O Hf Hf Hf O O O O O O O O O O O Hf O Hf Hf O O O Hf Hf O Hf O Hf O O O O O Hf Hf O O O O O Hf O O O O Hf Hf O Hf O O O O O O O Hf Hf O Pr Pr O Pr O Pr O O O", "tags": "1111100110011010000000000111011101111111110010011001101101101011000000012121111111212112121212121221222211211111112122222122211122122111222212221111111111", "positions_angstrom": [[1.591, 9.524, 11.437], [6.256, 3.818, 11.707], [8.312, 10.01, 13.023], [4.041, 6.679, 10.869], [4.057, 0.311, 10.216], [8.188, 0.898, 6.822], [1.486, 5.811, 5.174], [3.643, 1.087, 11.577], [8.882, 7.057, 13.933], [5.612, 6.841, 7.17], [10.018, 4.666, 8.433], [8.382, 3.439, 10.179], [1.024, 0.448, 18.214], [2.063, 1.444, 7.794], [8.778, 9.351, 10.399], [3.98, 1.221, 5.845], [5.26, 0.381, 6.416], [0.76, 6.857, 7.489], [5.217, 0.581, 8.016], [10.128, 4.132, 5.926], [8.543, 2.496, 7.149], [6.962, 6.324, 7.969], [1.515, 7.2, 6.083], [6.756, 0.891, 6.01], [4.861, 9.972, 9.124], [2.469, 6.459, 10.919], [9.719, 2.525, 10.428], [3.285, 0.233, 15.295], [9.312, 0.175, 5.848], [5.043, 1.538, 12.278], [7.884, 5.805, 11.612], [2.342, 5.363, 15.328], [3.102, 7.544, 6.296], [0.171, 9.696, 12.229], [9.291, 1.343, 11.453], [2.772, 2.454, 11.313], [6.244, 9.397, 9.76], [1.713, 3.589, 11.898], [1.417, 10.289, 10.009], [10.33, 1.734, 9.14], [6.688, 5.395, 9.369], [5.631, 2.866, 13.014], [1.259, 4.335, 5.887], [4.125, 8.691, 8.431], [1.635, 5.899, 9.665], [7.865, 5.227, 7.103], [2.407, 1.551, 6.163], [7.068, 5.25, 14.011], [8.411, 5.688, 13.194], [0.943, 5.465, 8.31], [9.067, 4.085, 7.182], [7.734, 9.184, 9.158], [6.46, 2.574, 14.385], [0.387, 9.993, 7.713], [9.178, 10.232, 11.718], [1.868, 9.901, 15.42], [1.448, 0.438, 5.467], [1.394, 3.218, 13.42], [4.437, 9.657, 14.98], [7.754, 7.709, 8.401], [0.387, 3.482, 10.982], [8.077, 10.421, 8.168], [7.328, 4.579, 10.656], [5.635, 8.678, 15.34], [0.643, 8.482, 5.53], [5.111, 9.277, 6.091], [0.287, 9.986, 6.089], [4.492, 8.036, 6.974], [2.027, 2.975, 5.43], [0.948, 0.635, 8.714], [1.867, 4.512, 7.39], [2.277, 5.151, 11.941], [8.359, 9.603, 21.288], [0.38, 6.016, 18.839], [4.478, 9.596, 22.774], [3.391, 0.547, 16.991], [9.644, 1.062, 18.675], [6.111, 0.854, 16.986], [8.481, 2.629, 19.209], [1.971, 9.376, 17.372], [7.098, 9.373, 15.339], [4.521, 7.968, 18.668], [0.524, 0.841, 22.385], [2.029, 2.297, 17.648], [7.244, 0.854, 21.005], [10.202, 5.057, 16.605], [8.322, 6.061, 19.048], [5.776, 0.849, 22.399], [9.48, 4.389, 18.491], [3.116, 6.087, 21.294], [5.556, 7.33, 14.519], [1.669, 9.589, 22.812], [4.416, 3.887, 13.483], [4.478, 6.09, 22.776], [3.01, 7.627, 17.31], [1.671, 6.086, 22.813], [8.417, 7.982, 17.081], [6.924, 6.102, 22.826], [1.674, 2.588, 22.812], [0.289, 2.822, 18.437], [4.528, 4.346, 20.811], [0.527, 7.84, 22.389], [4.525, 0.844, 20.813], [0.526, 4.339, 22.388], [2.877, 3.496, 14.827], [1.316, 2.58, 15.855], [4.482, 2.598, 22.768], [9.495, 4.53, 13.304], [6.203, 2.843, 16.485], [9.619, 7.612, 18.683], [5.663, 4.89, 17.137], [4.843, 0.887, 18.657], [3.349, 2.375, 19.197], [1.545, 5.99, 17.038], [9.771, 0.853, 20.801], [5.76, 2.693, 18.604], [9.776, 7.848, 20.806], [4.529, 7.839, 20.816], [9.729, 9.603, 22.759], [5.775, 4.349, 22.401], [8.362, 6.102, 21.294], [8.874, 0.507, 16.901], [7.247, 7.851, 21.008], [6.924, 2.6, 22.821], [6.921, 9.6, 22.818], [8.748, 9.614, 19.122], [4.356, 4.247, 18.536], [5.921, 9.661, 18.957], [1.998, 0.839, 20.997], [9.73, 6.097, 22.767], [2.389, 4.398, 17.913], [8.36, 2.603, 21.29], [3.114, 9.59, 21.295], [3.947, 6.131, 19.207], [7.336, 9.721, 17.423], [3.289, 9.54, 19.101], [9.773, 4.351, 20.805], [2.002, 7.838, 21.004], [7.246, 4.356, 21.01], [1.998, 4.338, 20.999], [8.041, 3.706, 16.731], [9.732, 2.599, 22.761], [5.777, 7.846, 22.403], [3.114, 2.591, 21.29], [4.038, 3.042, 16.568], [9.769, 3.199, 14.99], [7.304, 6.107, 16.155], [5.678, 8.169, 16.946], [5.092, 6.016, 12.748], [0.476, 8.066, 17.204], [9.411, 9.096, 14.706], [1.828, 7.916, 11.372], [2.718, 10.388, 12.253], [3.408, 1.517, 14.418]]}, "structure_after_r2SCAN": {"cell_angstrom": [10.5, 10.5, 28.0], "elements": "Si O O O O Si O Si O O O O O O O O Si O O O O Si Si O Si Si Si Si O O O O O O O O O Si O O O Si Si O O O Si O Si Si Si Si O O Si O O O O O O O Si Si O O Si Si O Si O O Hf O O O Hf O O Hf O Hf Hf Hf O O O Hf Hf Hf O O O O O O O O O O O Hf O Hf Hf O O O Hf Hf O Hf O Hf O O O O O Hf Hf O O O O O Hf O O O O Hf Hf O Hf O O O O O O O Hf Hf O Pr Pr O Pr O Pr O O O", "tags": "1111100110011010000000000111011101111111110010011001101101101011000000012121111111212112121212121221222211211111112122222122211122122111222212221111111111", "positions_angstrom": [[1.506, 9.511, 11.452], [6.254, 3.734, 11.68], [8.238, 10.259, 13.026], [3.987, 6.79, 10.852], [4.025, 0.277, 10.202], [8.188, 0.898, 6.822], [1.486, 5.811, 5.174], [3.602, 1.037, 11.564], [8.717, 7.27, 13.682], [5.612, 6.841, 7.17], [10.018, 4.666, 8.433], [8.4, 3.45, 10.139], [0.746, 0.226, 18.059], [2.063, 1.444, 7.794], [8.741, 9.394, 10.432], [3.98, 1.221, 5.845], [5.26, 0.381, 6.416], [0.76, 6.857, 7.489], [5.217, 0.581, 8.016], [10.128, 4.132, 5.926], [8.543, 2.496, 7.149], [6.962, 6.324, 7.969], [1.515, 7.2, 6.083], [6.756, 0.891, 6.01], [4.861, 9.972, 9.124], [2.427, 6.486, 10.923], [9.756, 2.547, 10.346], [3.047, 0.004, 15.132], [9.312, 0.175, 5.848], [5.007, 1.462, 12.268], [7.737, 5.802, 11.571], [1.983, 5.107, 15.264], [3.102, 7.544, 6.296], [0.103, 9.717, 12.258], [9.36, 1.4, 11.406], [2.792, 2.427, 11.255], [6.239, 9.391, 9.758], [1.727, 3.578, 11.791], [1.362, 10.307, 10.031], [10.307, 1.736, 9.054], [6.644, 5.356, 9.341], [5.572, 2.789, 13.001], [1.259, 4.335, 5.887], [4.125, 8.691, 8.431], [1.636, 5.909, 9.654], [7.865, 5.227, 7.103], [2.407, 1.551, 6.163], [7.506, 5.0, 14.012], [8.544, 5.821, 13.052], [0.943, 5.465, 8.31], [9.067, 4.085, 7.182], [7.735, 9.192, 9.168], [6.343, 2.501, 14.39], [0.387, 9.993, 7.713], [9.143, 10.311, 11.736], [1.574, 9.754, 15.258], [1.448, 0.438, 5.467], [1.325, 3.14, 13.27], [4.121, 9.324, 14.815], [7.754, 7.709, 8.401], [0.453, 3.508, 10.809], [8.077, 10.421, 8.168], [7.307, 4.531, 10.612], [5.383, 8.41, 15.183], [0.643, 8.482, 5.53], [5.111, 9.277, 6.091], [0.287, 9.986, 6.089], [4.492, 8.036, 6.974], [2.027, 2.975, 5.43], [0.948, 0.635, 8.714], [1.867, 4.512, 7.39], [2.354, 5.112, 11.878], [8.011, 9.33, 21.13], [0.086, 5.766, 18.735], [4.13, 9.323, 22.616], [3.162, 0.294, 16.83], [9.358, 0.8, 18.515], [5.884, 0.652, 16.926], [8.171, 2.343, 19.055], [1.701, 9.177, 17.213], [6.787, 9.204, 15.208], [4.206, 7.714, 18.507], [0.176, 0.569, 22.227], [1.72, 2.074, 17.464], [6.896, 0.581, 20.847], [9.877, 5.05, 16.467], [8.0, 5.819, 18.877], [5.428, 0.576, 22.241], [9.157, 4.129, 18.34], [2.768, 5.814, 21.136], [5.454, 7.03, 14.386], [1.321, 9.316, 22.655], [4.369, 3.838, 13.435], [4.13, 5.818, 22.618], [2.746, 7.419, 17.103], [1.323, 5.814, 22.655], [8.158, 7.766, 16.922], [6.576, 5.83, 22.669], [1.326, 2.315, 22.654], [-0.055, 2.577, 18.186], [4.18, 4.074, 20.653], [0.179, 7.567, 22.232], [4.177, 0.571, 20.655], [0.178, 4.066, 22.231], [2.759, 3.333, 14.744], [1.109, 2.413, 15.655], [4.134, 2.326, 22.61], [9.845, 4.928, 12.974], [6.051, 2.65, 16.482], [9.319, 7.356, 18.537], [5.438, 4.648, 17.076], [4.548, 0.653, 18.53], [3.03, 2.107, 19.034], [1.298, 5.806, 16.984], [9.423, 0.581, 20.643], [5.462, 2.457, 18.547], [9.428, 7.575, 20.648], [4.181, 7.566, 20.658], [9.381, 9.33, 22.601], [5.427, 4.076, 22.243], [8.014, 5.83, 21.136], [8.618, 0.18, 16.756], [6.899, 7.578, 20.85], [6.576, 2.327, 22.663], [6.573, 9.327, 22.66], [8.412, 9.352, 18.986], [4.046, 3.998, 18.403], [5.581, 9.382, 18.818], [1.65, 0.566, 20.839], [9.382, 5.824, 22.609], [2.07, 4.139, 17.8], [8.012, 2.33, 21.132], [2.766, 9.317, 21.138], [3.56, 5.887, 19.031], [7.017, 9.458, 17.303], [2.959, 9.27, 18.947], [9.425, 4.078, 20.647], [1.654, 7.565, 20.846], [6.898, 4.083, 20.852], [1.65, 4.066, 20.841], [7.865, 3.538, 16.686], [9.384, 2.326, 22.603], [5.429, 7.574, 22.245], [2.766, 2.318, 21.133], [3.809, 2.846, 16.487], [9.736, 3.512, 14.698], [7.096, 5.888, 16.083], [5.407, 7.9, 16.789], [5.167, 5.873, 12.486], [0.215, 7.875, 17.133], [9.193, 9.175, 14.724], [1.713, 7.902, 11.373], [2.68, 10.336, 12.233], [3.264, 1.334, 14.33]]}, "notes_on_the_results": {"known_limit": "Where our DFT code holds a lanthanide's 4f shell in the core, it uses pslibrary's PAW files with an added f projector. That projector was set by agreement with VASP, so a repeat in VASP isn't wholly independent. "}, "run_times": ["melt and quench of 2 cells with the learned potential PET-MAD, 64 runs (154 atoms): 2,975 to 7,373 s each on 4 vCPUs (AMD EPYC, Intel Xeon).", "r²SCAN relaxation in our DFT code, 128 runs (154 atoms): 126 to 710 s each on 16 vCPUs (AMD EPYC, Intel Xeon).", "HSE06 single point in our DFT code, 4 runs (154 atoms): 412 to 942 s each on 16 vCPUs (AMD EPYC, Intel Xeon)."]}